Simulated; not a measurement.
{"material": "amorphous Mg₀.₆P₀.₄O₁.₆ on monolayer WS₂", "family": "amorphous insulators on monolayer channels", "design": {"channel": "WS2", "host": "Mg", "guest": "P", "share": 0.4, "nitrogen": 0}, "what": "one periodic stack of amorphous Mg₀.₆P₀.₄O₁.₆ and monolayer WS₂, with two interfaces", "formula": "Mg30W12H8O84P20S24", "method": "A stack is periodic, with one perfect trigonal prismatic sheet of 12 formula units between the two faces of a film of the insulator. The film was melted and quenched alone by the learned potential PET-MAD, with every mass set to 25 u, and four hydrogens on each face, which extra anions balance (two H₂O in an oxide). Restraints kept it within 21 Å, the anions apart, and each hydrogen on an anion near its face. That potential, with D3's dispersion, laid the sheet on the film and set the stack's height. Then r²SCAN+rVV10 relaxed its atoms for up to about eight steps at Γ, and r²SCAN at one other k-point lined up the sheet and the film's middle by the potentials at their atoms. The insulator's edges are medians over 6 cells of the glass alone, which PET-MAD quenched and r²SCAN relaxed. They are from PBE0 with 1/ε∞ of exact exchange, in one snapshot of PET-MAD's zero-point and 300 K vibrations. The sheet is cut from the 2H crystal, as r²SCAN+rVV10 relaxes that. Its edges are the free sheet's in HSE06, each moved as spin–orbit coupling moves r²SCAN's. The code is our DFT code, but for the crystal, the spin–orbit shifts and the glass's ε∞, which are VASP's.", "check_against_measurements": {"summary": "This method failed its check, against 20 barriers for holes by photoemission on MoS₂ and WS₂ of one or more layers. A change of insulator was 1.31 eV off (root mean square), where 0.5 was allowed and predicting no change gives 1.28. The values were 1.0 eV off, and the worst, one each of TiO₂ and ZnO, 2.5 eV. Three changes of channel on silica were 0.95 eV off, against 0.57. Six conduction edges by internal photoemission were from 0.4 eV too low to 1.4 eV too high. These figures are from before hydrogen was tethered to the anions in the melt. The channel's gap, which the barrier for electrons subtracts, is unchecked, as are the density, the permittivity and the bonds.", "properties": {}}, "caveats": ["The barriers rest on the dipoles of the film's faces, which the potential and the assumed amount of hydrogen set, and the standard errors leave that out. The potential feels no long-range field, and nothing keeps a film unpolarised. So a stack's barriers are for the film's middle, between faces whose own can differ by 2 eV. An insulator that is grown on a sheet may meet it quite differently, and its screening of the sheet's gap isn't included.", "A stack has a gap if r²SCAN gives it over 0.3 eV at its one k-point. The others are averaged in, and the mean is unsound if they are the majority.", "By our own rule, a cell is partly crystallised if its cations' strongest Bragg peak is over half a perfect crystal's. Glassy ones have 0.15 to 0.4 of it, and some lie between.", "The hybrid's gaps of these glasses can miss those of real films by about 2 eV either way. Silica's is 9.9 eV against a measured 8.9 (Afanas'ev and Stesmans, 2000).", "The quick quench leaves defects in some films, such as molecules of water, or silicon with under four anions."], "this_stack": {"electron_barrier_ev": 4.072, "hole_barrier_ev": 2.242, "r2scan_gap_at_one_k_point_ev": 0.056}, "mean_of_all_stacks": {"electron_barrier_ev": 3.251, "hole_barrier_ev": 3.06, "percent_with_a_gap": 62.5}, "partly_crystallised": false, "strongest_bragg_peak_of_the_cations": 0.196, "closest_pair_across_without_hydrogen": {"atoms": "S–P", "angstrom": 2.72}, "hydrogens_on_no_anion": 0, "oxygens_with_two_or_more_hydrogens": 1, "quench_ps": 15.6, "structure_from_learned_potential": {"lattice_angstrom": [[10.97, 0.0, 0.0], [-5.485, 9.5, 0.0], [0.0, 0.0, 25.991]], "sites_fractional": [["W", 0.1552, 0.6833, 0.0591], ["S", 0.8234, 0.3498, 0.998], ["S", 0.8219, 0.3509, 0.1184], ["W", 0.3219, 0.0157, 0.059], ["S", 0.99, 0.6842, 0.9987], ["S", 0.9877, 0.6826, 0.1189], ["W", 0.1552, 0.183, 0.0595], ["S", 0.824, 0.8513, 0.9982], ["S", 0.8209, 0.849, 0.1186], ["W", 0.322, 0.5169, 0.0585], ["S", 0.9893, 0.1828, 0.999], ["S", 0.9882, 0.1831, 0.1193], ["W", 0.4886, 0.8502, 0.0588], ["S", 0.1555, 0.5171, 0.9988], ["S", 0.1559, 0.5176, 0.119], ["W", 0.4884, 0.3491, 0.0575], ["S", 0.1563, 0.0179, 0.9997], ["S", 0.1558, 0.0159, 0.1195], ["W", 0.6551, 0.6845, 0.0574], ["S", 0.3209, 0.349, 0.9985], ["S", 0.3235, 0.351, 0.1183], ["W", 0.8215, 0.0163, 0.0588], ["S", 0.4874, 0.6837, 0.9981], ["S", 0.4887, 0.6838, 0.1183], ["W", 0.6566, 0.1824, 0.058], ["S", 0.3212, 0.8494, 0.9989], ["S", 0.3212, 0.8491, 0.1191], ["W", 0.8228, 0.5167, 0.0577], ["S", 0.4881, 0.1812, 0.9981], ["S", 0.4911, 0.1838, 0.1175], ["W", 0.9889, 0.8502, 0.059], ["S", 0.6556, 0.5165, 0.9972], ["S", 0.6554, 0.5179, 0.1157], ["W", 0.989, 0.3498, 0.0589], ["S", 0.6551, 0.015, 0.9982], ["S", 0.6547, 0.0165, 0.1191], ["O", 0.3365, 0.0122, 0.6838], ["O", 0.1849, 0.4502, 0.6713], ["O", 0.864, 0.2599, 0.6552], ["O", 0.37, 0.1137, 0.3213], ["O", 0.4499, 0.1724, 0.4937], ["Mg", 0.9614, 0.0004, 0.4204], ["O", 0.6069, 0.6558, 0.541], ["O", 0.9729, 0.8941, 0.3563], ["O", 0.8149, 0.3373, 0.7354], ["O", 0.8491, 0.6498, 0.3882], ["Mg", 0.3092, 0.2694, 0.4369], ["Mg", 0.7119, 0.6366, 0.7044], ["Mg", 0.3123, 0.3368, 0.2495], ["P", 0.4754, 0.8697, 0.8281], ["Mg", 0.0183, 0.3974, 0.7133], ["P", 0.7465, 0.2721, 0.6832], ["O", 0.1372, 0.8798, 0.6139], ["Mg", 0.1849, 0.3086, 0.3539], ["O", 0.2131, 0.4554, 0.2428], ["P", 0.4796, 0.3834, 0.7726], ["O", 0.6677, 0.4377, 0.2226], ["O", 0.1683, 0.9087, 0.8063], ["Mg", 0.0447, 0.8884, 0.5462], ["O", 0.0515, 0.5059, 0.4812], ["O", 0.2998, 0.7951, 0.646], ["O", 0.3637, 0.8866, 0.4265], ["P", 0.6773, 0.0651, 0.5457], ["Mg", 0.3431, 0.7915, 0.3629], ["Mg", 0.4079, 0.8063, 0.4821], ["O", 0.6543, 0.9154, 0.2543], ["Mg", 0.87, 0.6662, 0.4653], ["P", 0.2233, 0.8786, 0.6577], ["P", 0.9296, 0.3586, 0.3377], ["O", 0.734, 0.7976, 0.7421], ["O", 0.4622, 0.2579, 0.3998], ["O", 0.7587, 0.3149, 0.831], ["O", 0.9073, 0.8701, 0.48], ["O", 0.1558, 0.9123, 0.2703], ["O", 0.4551, 0.6811, 0.3703], ["P", 0.0466, 0.8262, 0.8433], ["Mg", 0.3316, 0.0263, 0.7646], ["O", 0.4717, 0.2719, 0.578], ["P", 0.6435, 0.5634, 0.2233], ["Mg", 0.2083, 0.6037, 0.6177], ["O", 0.6259, 0.5927, 0.6327], ["O", 0.3833, 0.7333, 0.8004], ["O", 0.8356, 0.7941, 0.5801], ["O", 0.8932, 0.3852, 0.2847], ["O", 0.0921, 0.6748, 0.2298], ["Mg", 0.8673, 0.3505, 0.4578], ["Mg", 0.8761, 0.5219, 0.615], ["O", 0.5688, 0.4449, 0.7228], ["O", 0.9014, 0.1759, 0.4366], ["Mg", 0.6444, 0.3406, 0.5248], ["O", 0.7323, 0.7224, 0.3206], ["O", 0.6172, 0.8899, 0.8447], ["O", 0.0399, 0.72, 0.51], ["Mg", 0.936, 0.4996, 0.8063], ["O", 0.7286, 0.213, 0.5224], ["O", 0.5818, 0.0417, 0.5911], ["P", 0.4471, 0.5798, 0.4132], ["O", 0.0841, 0.4054, 0.3413], ["O", 0.2188, 0.0801, 0.541], ["O", 0.1199, 0.8054, 0.7068], ["O", 0.5952, 0.1201, 0.2556], ["Mg", 0.5015, 0.9654, 0.658], ["P", 0.0998, 0.751, 0.2778], ["O", 0.3087, 0.4365, 0.4095], ["O", 0.1216, 0.8917, 0.8985], ["P", 0.8694, 0.7414, 0.341], ["O", 0.1516, 0.1418, 0.3953], ["Mg", 0.4725, 0.0848, 0.4294], ["O", 0.9977, 0.6705, 0.8492], ["O", 0.4014, 0.8742, 0.8805], ["O", 0.5707, 0.5544, 0.4155], ["O", 0.411, 0.8913, 0.2308], ["Mg", 0.754, 0.8678, 0.5203], ["Mg", 0.7757, 0.8835, 0.8122], ["O", 0.9037, 0.6188, 0.7535], ["O", 0.6647, 0.1349, 0.4116], ["O", 0.7473, 0.536, 0.5645], ["O", 0.488, 0.5141, 0.2282], ["O", 0.8807, 0.672, 0.6637], ["O", 0.3499, 0.328, 0.5088], ["O", 0.9354, 0.6948, 0.2965], ["O", 0.7539, 0.45, 0.4665], ["O", 0.0353, 0.5482, 0.5756], ["O", 0.8568, 0.9871, 0.675], ["O", 0.5066, 0.9209, 0.3215], ["O", 0.3008, 0.4956, 0.5902], ["O", 0.4319, 0.6423, 0.4656], ["P", 0.4547, 0.2664, 0.3399], ["P", 0.7382, 0.9268, 0.7138], ["Mg", 0.3554, 0.0356, 0.2477], ["O", 0.1054, 0.2479, 0.6086], ["O", 0.5949, 0.8762, 0.6898], ["P", 0.7056, 0.6464, 0.5815], ["O", 0.4098, 0.2248, 0.7711], ["Mg", 0.6895, 0.4524, 0.3968], ["Mg", 0.6326, 0.8289, 0.3285], ["O", 0.5889, 0.4414, 0.819], ["Mg", 0.404, 0.524, 0.527], ["Mg", 0.9132, 0.1271, 0.6231], ["O", 0.4915, 0.9971, 0.7954], ["O", 0.9268, 0.8584, 0.8368], ["Mg", 0.154, 0.0386, 0.3284], ["Mg", 0.2781, 0.5379, 0.784], ["O", 0.383, 0.4426, 0.7812], ["O", 0.8726, 0.4054, 0.382], ["P", 0.7825, 0.1083, 0.3968], ["O", 0.6039, 0.9403, 0.5066], ["P", 0.3636, 0.204, 0.5339], ["O", 0.363, 0.2039, 0.2179], ["O", 0.7082, 0.3634, 0.6493], ["O", 0.3804, 0.3466, 0.3234], ["Mg", 0.7041, 0.318, 0.266], ["P", 0.5458, 0.9606, 0.2634], ["Mg", 0.6897, 0.1547, 0.7785], ["O", 0.6159, 0.1365, 0.6992], ["O", 0.7523, 0.9578, 0.3877], ["O", 0.0188, 0.5596, 0.6771], ["O", 0.6111, 0.3481, 0.3258], ["Mg", 0.5206, 0.3716, 0.648], ["O", 0.256, 0.6999, 0.5325], ["O", 0.133, 0.1867, 0.2871], ["O", 0.8454, 0.1849, 0.3425], ["P", 0.2322, 0.3743, 0.6316], ["O", 0.1727, 0.7312, 0.3242], ["O", 0.0836, 0.4662, 0.7808], ["O", 0.334, 0.3379, 0.6553], ["O", 0.8069, 0.0498, 0.5604], ["P", 0.0958, 0.6177, 0.522], ["P", 0.9777, 0.66, 0.7029], ["O", 0.7737, 0.0317, 0.7601], ["H", 0.2583, 0.5526, 0.2319], ["H", 0.1367, 0.4441, 0.2651], ["H", 0.4556, 0.2654, 0.2043], ["H", 0.0404, 0.1531, 0.2733], ["H", 0.0722, 0.8213, 0.9246], ["H", 0.6433, 0.3926, 0.8227], ["H", 0.7423, 0.2947, 0.8671], ["H", 0.3138, 0.8746, 0.8755]]}, "structure_after_r2scan": {"lattice_angstrom": [[10.97, 0.0, 0.0], [-5.485, 9.5, 0.0], [0.0, 0.0, 25.991]], "sites_fractional": [["W", 0.1528, 0.7291, 0.0615], ["S", 0.8209, 0.3965, 0.0002], ["S", 0.8191, 0.3943, 0.1209], ["W", 0.3192, 0.0621, 0.0604], ["S", 0.9856, 0.7285, 0.0013], ["S", 0.9859, 0.7288, 0.1217], ["W", 0.1526, 0.2284, 0.061], ["S", 0.8196, 0.8959, 0.0004], ["S", 0.8187, 0.8954, 0.1213], ["W", 0.3193, 0.5627, 0.0611], ["S", 0.986, 0.2288, 0.0009], ["S", 0.9857, 0.2286, 0.1213], ["W", 0.4848, 0.8949, 0.061], ["S", 0.1531, 0.563, 0.0008], ["S", 0.1525, 0.5624, 0.1215], ["W", 0.4856, 0.395, 0.0601], ["S", 0.1519, 0.0622, 0.0006], ["S", 0.1532, 0.0621, 0.1212], ["W", 0.6522, 0.7299, 0.0605], ["S", 0.3185, 0.3956, 0.0004], ["S", 0.3193, 0.3948, 0.1207], ["W", 0.8188, 0.0618, 0.0609], ["S", 0.4851, 0.729, 0.0004], ["S", 0.4855, 0.7295, 0.1216], ["W", 0.6542, 0.2284, 0.0598], ["S", 0.3188, 0.8948, 0.0007], ["S", 0.3189, 0.8962, 0.1212], ["W", 0.8196, 0.5623, 0.061], ["S", 0.4861, 0.2284, 0.9995], ["S", 0.4886, 0.2287, 0.1188], ["W", 0.9856, 0.8956, 0.0612], ["S", 0.6531, 0.563, 0.9999], ["S", 0.6521, 0.5634, 0.1186], ["W", 0.9863, 0.3957, 0.061], ["S", 0.6523, 0.0604, 0.0002], ["S", 0.6521, 0.0619, 0.121], ["O", 0.3472, 0.0026, 0.6831], ["O", 0.1914, 0.442, 0.6691], ["O", 0.8717, 0.2503, 0.6546], ["O", 0.3527, 0.0974, 0.3197], ["O", 0.4603, 0.1574, 0.4947], ["Mg", 0.9469, 0.9803, 0.4174], ["O", 0.6155, 0.6396, 0.5383], ["O", 0.9555, 0.8762, 0.3516], ["O", 0.8258, 0.3283, 0.7355], ["O", 0.8361, 0.633, 0.385], ["Mg", 0.2892, 0.2488, 0.4364], ["Mg", 0.7127, 0.6317, 0.7018], ["Mg", 0.3011, 0.3281, 0.2503], ["P", 0.4887, 0.8652, 0.8317], ["Mg", 0.0284, 0.3907, 0.7129], ["P", 0.7548, 0.2615, 0.6836], ["O", 0.1456, 0.869, 0.6137], ["Mg", 0.1688, 0.293, 0.3535], ["O", 0.2041, 0.4467, 0.2435], ["P", 0.4918, 0.3759, 0.7729], ["O", 0.6633, 0.4318, 0.2211], ["O", 0.1785, 0.8987, 0.8055], ["Mg", 0.0517, 0.8751, 0.5466], ["O", 0.052, 0.4936, 0.4796], ["O", 0.3096, 0.7851, 0.6451], ["O", 0.3598, 0.8696, 0.4257], ["P", 0.6837, 0.0543, 0.5445], ["Mg", 0.3311, 0.7715, 0.3616], ["Mg", 0.411, 0.7928, 0.4821], ["O", 0.642, 0.9007, 0.2519], ["Mg", 0.8718, 0.6544, 0.463], ["P", 0.233, 0.8685, 0.6573], ["P", 0.9177, 0.3439, 0.3346], ["O", 0.7459, 0.7909, 0.7436], ["O", 0.4433, 0.2352, 0.3998], ["O", 0.7754, 0.3093, 0.832], ["O", 0.9037, 0.8532, 0.4769], ["O", 0.1423, 0.8966, 0.2673], ["O", 0.4414, 0.662, 0.3685], ["P", 0.0626, 0.8217, 0.8447], ["Mg", 0.3444, 0.0181, 0.7644], ["O", 0.4745, 0.2617, 0.5774], ["P", 0.6356, 0.5543, 0.2232], ["Mg", 0.2175, 0.5954, 0.6142], ["O", 0.631, 0.5808, 0.6309], ["O", 0.3917, 0.7266, 0.8059], ["O", 0.8426, 0.7804, 0.5791], ["O", 0.8768, 0.371, 0.2824], ["O", 0.0826, 0.6591, 0.2281], ["Mg", 0.8678, 0.339, 0.4562], ["Mg", 0.8834, 0.5116, 0.6169], ["O", 0.578, 0.4395, 0.7228], ["O", 0.8921, 0.1619, 0.4327], ["Mg", 0.6509, 0.3283, 0.525], ["O", 0.7169, 0.6994, 0.3152], ["O", 0.6304, 0.8828, 0.847], ["O", 0.0407, 0.7069, 0.509], ["Mg", 0.9508, 0.495, 0.8089], ["O", 0.736, 0.2016, 0.5205], ["O", 0.5905, 0.0335, 0.5905], ["P", 0.4353, 0.5608, 0.4115], ["O", 0.0737, 0.3934, 0.336], ["O", 0.2254, 0.0649, 0.5386], ["O", 0.1309, 0.797, 0.7064], ["O", 0.5773, 0.1023, 0.254], ["Mg", 0.5123, 0.9559, 0.6578], ["P", 0.0873, 0.7367, 0.2757], ["O", 0.2934, 0.4197, 0.4095], ["O", 0.1466, 0.8956, 0.898], ["P", 0.8547, 0.7224, 0.3376], ["O", 0.1355, 0.1239, 0.3926], ["Mg", 0.4661, 0.0702, 0.429], ["O", 0.0136, 0.6662, 0.8531], ["O", 0.4207, 0.875, 0.885], ["O", 0.5567, 0.5325, 0.4107], ["O", 0.3952, 0.872, 0.2298], ["Mg", 0.7578, 0.8542, 0.5201], ["Mg", 0.7897, 0.877, 0.8138], ["O", 0.9257, 0.6135, 0.7566], ["O", 0.6523, 0.1157, 0.4072], ["O", 0.7552, 0.5213, 0.565], ["O", 0.4821, 0.509, 0.2286], ["O", 0.886, 0.6619, 0.6669], ["O", 0.3551, 0.3116, 0.5061], ["O", 0.9234, 0.6771, 0.2932], ["O", 0.7527, 0.4385, 0.4651], ["O", 0.0377, 0.5346, 0.5745], ["O", 0.8664, 0.9795, 0.6759], ["O", 0.4927, 0.902, 0.3195], ["O", 0.3089, 0.483, 0.5883], ["O", 0.4312, 0.6272, 0.4644], ["P", 0.4378, 0.2484, 0.3402], ["P", 0.7496, 0.9204, 0.7154], ["Mg", 0.3448, 0.0229, 0.2472], ["O", 0.1144, 0.2356, 0.6083], ["O", 0.6051, 0.868, 0.692], ["P", 0.7129, 0.6321, 0.58], ["O", 0.4229, 0.2174, 0.7708], ["Mg", 0.6768, 0.4357, 0.3969], ["Mg", 0.62, 0.8098, 0.3268], ["O", 0.6018, 0.4323, 0.8192], ["Mg", 0.4129, 0.5084, 0.5254], ["Mg", 0.9203, 0.1166, 0.6225], ["O", 0.5037, 0.9902, 0.798], ["O", 0.9412, 0.8521, 0.8402], ["Mg", 0.137, 0.0245, 0.3252], ["Mg", 0.2944, 0.5336, 0.7862], ["O", 0.3947, 0.434, 0.7832], ["O", 0.8649, 0.3904, 0.3801], ["P", 0.7729, 0.0932, 0.3932], ["O", 0.6075, 0.9283, 0.5058], ["P", 0.3703, 0.1899, 0.5325], ["O", 0.3537, 0.1959, 0.2178], ["O", 0.7137, 0.3515, 0.6501], ["O", 0.366, 0.331, 0.3237], ["Mg", 0.6864, 0.3007, 0.2659], ["P", 0.5319, 0.9433, 0.2617], ["Mg", 0.7014, 0.1479, 0.7794], ["O", 0.6253, 0.1257, 0.7003], ["O", 0.7434, 0.9429, 0.3838], ["O", 0.0268, 0.5516, 0.6768], ["O", 0.5943, 0.3295, 0.3257], ["Mg", 0.5267, 0.3581, 0.6482], ["O", 0.2568, 0.6869, 0.5315], ["O", 0.1203, 0.1755, 0.2848], ["O", 0.8367, 0.1709, 0.339], ["P", 0.2399, 0.3647, 0.6308], ["O", 0.1613, 0.718, 0.322], ["O", 0.0977, 0.4603, 0.7811], ["O", 0.3419, 0.3308, 0.6562], ["O", 0.8126, 0.0375, 0.5593], ["P", 0.0964, 0.6042, 0.5209], ["P", 0.9879, 0.6519, 0.7043], ["O", 0.7863, 0.0253, 0.7617], ["H", 0.2422, 0.5427, 0.2318], ["H", 0.1361, 0.4347, 0.2706], ["H", 0.4476, 0.2571, 0.205], ["H", 0.0286, 0.1449, 0.2705], ["H", 0.091, 0.8356, 0.926], ["H", 0.657, 0.3842, 0.8218], ["H", 0.7565, 0.2889, 0.868], ["H", 0.334, 0.878, 0.8809]]}, "definitions": "The barrier for holes is the channel's valence edge less the insulator's, and that for electrons is the insulator's conduction edge less the channel's. By our own rule, the glass's valence edge passes over one filled level for every 20 anions, which in oxides usually puts it 0.2 to 0.7 eV under the highest, and with nitrogen can put it further. Its conduction edge passes over up to as many empty levels that are spread over fewer than ten atoms.", "run_times": ["r²SCAN and HSE06 on the channel in our DFT code, 2 runs (3 to 12 atoms): 22 to 28 s each on 16 vCPUs (AMD EPYC, Intel Xeon).", "melt, quench and vibrations of the glass with PET-MAD, 6 runs (117 atoms): 2,552 to 2,746 s each on 4 vCPUs (AMD EPYC).", "r²SCAN relaxation of the glass in our DFT code, 6 runs (117 atoms): 123 to 1,277 s each on 16 vCPUs (AMD EPYC, Intel Xeon).", "levels of the glass in our DFT code, once with HSE06 and twice with dielectric-dependent PBE0, 6 runs (117 atoms): 252 to 378 s each on 16 vCPUs (AMD EPYC, Intel Xeon).", "melt and quench of the film with PET-MAD, 16 runs (142 atoms): 2,325 to 3,486 s each on 4 vCPUs (AMD EPYC).", "relaxation of the sheet on the film with PET-MAD and D3, 16 runs (178 atoms): 477 to 823 s each on 4 vCPUs (AMD EPYC, Intel Xeon).", "r²SCAN+rVV10 relaxation of the stack in our DFT code, 16 runs (178 atoms): 69 to 253 s each on 16 vCPUs (AMD EPYC, Intel Xeon)."]}